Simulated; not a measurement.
{"formula": "KCuS", "space_group": "Pnma", "property": "point defect", "of": {"defect": "F on S's site"}, "method": {"name": "r²SCAN+rVV10 supercell at one k-point, searched from several starting structures in PBEsol, corrected for its size, and set against HSE06's band edges", "program": "VASP 6.6.1, with our DFT code for the band edges and the permittivity, and pydefect 0.10.1 for the correction"}, "notes": ["Charges from +1 to −1 were calculated, in a supercell of 48 atoms whose images lie 12.1 Å apart. There, at one mean-value k-point, away from Γ, VASP relaxed eleven defect structures with PBEsol, and then, with r²SCAN+rVV10, the best at each charge that the defect held. A relaxation stops, often at its first step in the second functional, once it is predicted to gain under 4 meV more in the first or 8 meV in the second, and that gain is counted. One that runs out of steps may have up to 50 meV left. The size correction (after Kumagai and Oba) uses a static permittivity of 5.1 to 6.7 by axis.", "F₂ is taken as no richer than at 1000 K and 1 bar, and all else is at 0 K.", "The remaining notes are on the crystal's structure and ground state.", "A real form can lie above another if it is made at high pressure or temperature. DFT can also misrank two forms, as r²SCAN puts rutile above anatase, and hcp Co above bcc.", "r²SCAN+rVV10 puts Cu's and Ag's filled d levels too high, so such a compound's gap is typically 0.6 to 1.1 eV too narrow, and can close."], "caution": "Some of these results are doubtful; see the notes after them.", "structure": {"cell": {"a": 10.629, "b": 5.224, "c": 6.179}, "sites": [["K", "4c", 0.1556, 0.25, 0.4791], ["Cu", "4a", 0, 0, 0], ["S", "4c", 0.4114, 0.25, 0.7278]], "relaxed_in": "r²SCAN+rVV10", "starting_structure": "a calculated one from the Materials Project"}, "values": {"host_band_gap_eV": 2.94, "stable_charges": [1, 0, -1], "transition_levels": [{"charges": "+1/0", "above_valence_band_eV": 1.56, "below_conduction_band_eV": 1.38}, {"charges": "0/-1", "above_valence_band_eV": 1.81, "below_conduction_band_eV": 1.13}], "formation_energy_with_fermi_level_at_valence_band_top_eV": {"+1": 1.39, "0": 2.95, "-1": 4.76}, "formation_energy_with_fermi_level_in_mid_gap_eV": 2.86, "growth_for_these_energies": {"favours_the_defect": "most", "chemical_potentials_from_elements_at_0_K_eV": {"F": -4.6, "S": -1.24}, "in_equilibrium_with": ["the phases into which the crystal would decompose, in its place", "elemental Cu", "solid K₃Cu₄S₄ from the Materials Project", "solid K₃CuS₂ (structure by analogy)", "solid KF from the Materials Project"]}, "unpaired_electrons": {"+1": 0, "0": 1, "-1": 0}, "capture_of_a_carrier": {"charge_before": 0, "captures": "hole", "zero_phonon_line_eV": 1.56, "relaxation_energy_eV": 0.88, "mean_phonon_energy_meV": 20, "huang_rhys_factor": 44.6, "classical_barrier_to_nonradiative_capture_eV": 0.13, "emission_peak_if_radiative_eV": 0.68, "emission_width_at_300_K_eV": 0.51}}, "ground_state": {"method": "r²SCAN+rVV10", "program": "our DFT code", "energy_above_hull_meV_per_atom": 24, "magnetic_order": "none"}, "notes_on_the_results": {"notes": ["Aligned by the mean electrostatic potential, HSE06's valence-band top lies 0.70 eV below r²SCAN+rVV10's, and its conduction-band bottom 0.34 eV above r²SCAN+rVV10's, whose gap is 1.90 eV with the supercell's settings. Unless it is said below, a deep level stays put while those edges move, so its depth changes by that edge's shift.", "At a charge of +1, it has 2 Cu at 1.95 Å, where S had 2 Cu at 2.14 Å. At a charge of 0, with one unpaired electron and 55% of the atoms' spin on two Cu, it has 1 Cu at 1.97 Å and 3 K at 2.56 to 2.88 Å, where S had 2 Cu at 2.14 Å (of which 1 Cu is now 3.15 Å away), and lies 0.7 Å off the site. At a charge of −1, it has 4 K at 2.52 to 2.70 Å, where S had 2 Cu at 2.14 Å (of which 2 Cu are now 3.79 Å away), and lies 1.5 Å off the site, and 2 K atoms have moved 0.7 to 0.8 Å towards the defect's site.", "These energies put the crystal 24 meV per atom above its competing phases of other formulas, which is within the functional's error, so it is taken as level with them, which narrows the chemical potentials' range or fixes them.", "At a charge of 0 the defect can capture a hole from the valence-band top, which frees 1.56 eV. The atoms then move, by 8.5 amu^½ Å in mass-weighted distance, and give 0.88 eV to phonons, so the emission peaks at 0.68 eV. Of that relaxation, 0.11 eV is the correction for the cell's size, mostly for the ions' polarisation beyond it. The motion and its forces are only those within the cell. By the forces that set off that motion, the phonons' mean energy is 20 meV, and so the Huang–Rhys factor is 45. That makes the band 0.31 eV wide at half its height in the cold, and 0.51 eV at 300 K. The two states' parabolas cross 0.13 eV up, which is the classical barrier to capture without light. Any error in HSE06's gap passes into these energies. Stiff modes rule the phonons' mean energy, so the Huang–Rhys factor is a lower bound. In our tests in GaN, this method's emission peaks were 0.15 to 0.9 eV too low.", "Only the nearest neighbours are listed, so longer bonds may be left out. HSE06 often makes so wide a gap too narrow, by a few tenths of an eV or, in the widest, by over 2 eV, so levels may lie further from one edge or both than is given, and one just inside the true gap may be missed. The edges' error also passes into the formation energies of charged states, and of those with a shallow or localised carrier.", "The remaining notes are on the crystal's structure and ground state.", "Another structure of this formula, one from Alexandria in space group Cmcm, lies 12 meV per atom below the crystal."], "on_the_method": {"known_error": "Twenty donors' levels were 0.15 eV from measured ones on average, but the seven deeper than 0.1 eV were 0.4 off and the worst 1.4; formation energies were 0.5 eV off for Schottky and Frenkel pairs, nearly all in halides, and a like calculation of neutral oxygen vacancies was 0.8 eV off."}}, "run_times": {"this_property": ["Our DFT code, r²SCAN single point, 2 runs (12 atoms): 11 s (36 k-points) and 14 s (108 k-points) on 4 vCPUs (AMD EPYC).", "Our DFT code, r²SCAN single point with band energies (12 atoms, 36 k-points, bands at 67 k-points): 7 s on 16 vCPUs (AMD EPYC).", "Our DFT code, r²SCAN single point with band energies (12 atoms, 36 k-points, bands at 15 k-points): 12 s on 4 vCPUs (AMD EPYC).", "Our DFT code, HSE06 single point with band energies (12 atoms, 32 k-points, bands at 1 k-point): 89 s on 16 vCPUs (AMD EPYC).", "Our DFT code, r²SCAN single point with band energies (12 atoms, 64 k-points, bands at 4 k-points): 13 s on 4 vCPUs (AMD EPYC).", "Our DFT code, r²SCAN DFPT Γ-point phonons, permittivity and Born charges with their ground state (12 atoms, 48 k-points, further k-points of its own for the field's response): 76 s on 16 vCPUs (AMD EPYC).", "pydefect, finite-size charge corrections, 12 runs: 2 s each on 4 vCPUs, summing to 24 s.", "Its runs, timed or not, include those on the perfect crystal, and any on an element, but not those behind its hull of competing phases."]}}